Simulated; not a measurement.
{"formula": "CoNi15Zn4", "space_group": "P4/mmm", "property": "plasma frequency and Fermi velocity", "method": {"name": "r²SCAN", "program": "The DFT code and BoltzTraP2 26.3.1", "known_error": "In our tests on 28 metals, its plasma frequencies missed the measured ones by 13% in the median and were mostly too high, most of all in the magnets Fe and FeSn, at 1.7 and 2.6 times the measured."}, "notes": ["BoltzTraP2 interpolated the bands from 1600 irreducible k-points. The sums over the Fermi surface are at 300 K, without spin–orbit coupling. The plasma frequency is Drude's, unscreened. All electrons are taken to have one mean free path λ, which isn't calculated. Correlations that make electrons heavier are left out.", "These are the figures of the magnetic order that is given, and can change much with that order.", "The remaining notes are on the crystal's structure and ground state.", "r²SCAN puts the magnetic metals Cr, Fe and Co too low in energy beside many of their compounds, so one that has been made can seem unstable, most of all where that element is among its competing phases.", "r²SCAN can give a metal moments that are too large, or that the real one lacks, and can choose the wrong order."], "structure": {"cell": {"a": 3.52, "c": 17.643}, "sites": [["Co", "1a", 0, 0, 0], ["Ni", "1c", 0.5, 0.5, 0], ["Ni", "2e", 0, 0.5, 0.5], ["Ni", "2h", 0.5, 0.5, 0.1981], ["Ni", "2h", 0.5, 0.5, 0.3995], ["Ni", "4i", 0, 0.5, 0.0964], ["Ni", "4i", 0, 0.5, 0.2988], ["Zn", "2g", 0, 0, 0.1988], ["Zn", "2g", 0, 0, 0.3995]], "relaxed_in": "r²SCAN", "starting_structure": "a calculated one from the Alexandria database"}, "values": {"plasma_frequency_eV": 4.66, "rms_fermi_velocity_1e5_m_per_s": 3.76, "resistivity_times_mean_free_path_1e-16_ohm_m2": 10.8, "lowest_plasma_frequency_eV": 4.07, "highest_plasma_frequency_eV": 4.93, "resistivity_times_mean_free_path_along_best_axis_1e-16_ohm_m2": 9.39, "resistivity_times_mean_free_path_along_worst_axis_1e-16_ohm_m2": 15.7, "spin_polarisation_of_current_percent": 52}, "ground_state": {"method": "r²SCAN", "program": "dft", "energy_above_hull_meV_per_atom": 16, "magnetic_order": "ferromagnetic"}, "notes_on_the_results": {"notes": ["The plasma frequency is 4.93 eV in the ab plane and 4.07 along c, with a root mean square of 4.66.", "The resistivity times λ is 9.39 × 10⁻¹⁶ Ω m² in the ab plane and 15.7 along c, with a harmonic mean of 10.8.", "The mean plasma frequency is 4.07 eV for the majority spin and 2.28 eV for the minority spin, which add in squares. In these sums the two spins have 0.14 and 0.50 states per eV and atom, with root-mean-square velocities of 6.96 and 2.08 × 10⁵ m/s. With one relaxation time, the current's spin polarisation is 52%, in favour of the majority spin."]}, "run_times": {"this_property": ["r²SCAN single point with band energies, 22 runs (20 atoms, 968 k-points, spin-polarised): from 88 s (bands at 132 k-points) to 4.1 min (bands at 160 k-points) on 16 vCPUs, summing to 55 min.", "BoltzTraP2, band interpolation and Boltzmann transport, 5 runs (20 atoms): from 19 s (36 bands, 56 irreducible k-points) to 42 s (39 bands, 1,600 irreducible k-points) on 4 vCPUs, summing to 2.1 min.", "Together these used 15 vCPU-hours."]}}